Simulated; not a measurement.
{"formula": "VRh3Ga2", "space_group": "P4/mmm", "property": "magnetic moments under pressure", "method": {"name": "r²SCAN, from cells of slightly less and more volume with the shape and atoms relaxed, at 0 K", "program": "dft", "known_error": "In our tests of r²SCAN on three strongly magnetic metals, the net moment's fall with pressure was within 12% of the measured one in two of them, but three times too small in YFe₂, and in 29 crystals whose d ln m/d ln V was 1 or more, another meta-GGA found no magnetic order in half, and typically differed by a factor of two in the rest."}, "notes": ["The remaining notes are on the crystal's structure and ground state.", "A non-collinear magnetic order, of which none was calculated, may be lower.", "r²SCAN can give a metal moments that are too large, or that the real one lacks, and can choose the wrong order."], "caution": "The crystal's structure or ground state is in some doubt; see the notes after the results.", "structure": {"cell": {"a": 2.871, "c": 9.874}, "sites": [["V", "1a", 0, 0, 0], ["Rh", "1d", 0.5, 0.5, 0.5], ["Rh", "2h", 0.5, 0.5, 0.1756], ["Ga", "2g", 0, 0, 0.3368]], "relaxed_in": "r²SCAN", "starting_structure": "a calculated one from the Alexandria database"}, "values": {"log_moment_slope_with_log_volume": 3.47, "hydrostatic_bulk_modulus_GPa": 216}, "ground_state": {"method": "r²SCAN", "program": "dft", "energy_above_hull_meV_per_atom": 27, "magnetic_order": "antiferromagnetic"}, "notes_on_the_results": {"notes": ["With 2% less and more volume (steps of 0.02 in ln V), and the shape and atoms relaxed, in the same magnetic order, the pressure changes by +4.53 and −4.09 GPa, which is a bulk modulus of 216 GPa. Each 1% of volume changes a by 0.35% and c by 0.30%.", "The integral of the spin density's size, which is 0.24 μB per atom, changes by −6.85% when squeezed and by +7.04% when stretched, so d ln m/d ln V is 3.47.", "The remaining notes are on the crystal's structure and ground state.", "In its magnetic order, a distortion shifts atoms by up to 0.05 Å, which is averaged out in the structure that is given."]}, "run_times": {"this_property": ["r²SCAN relaxation in a fixed cell, 6 runs (24 atoms, 280 k-points, spin-polarised): from 96 s (1 step) to 4.7 min (4 steps) on 16 vCPUs (Intel Xeon), summing to 20 min."]}}